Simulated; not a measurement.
{"film": "organosilicate glass (SiCOH) with CH₂ as a quarter of its bridges", "gas": "Ar", "method": "Plane-wave PAW DFT in VASP 6.6.1, at Γ, in fixed periodic cells with one neutral molecule or atom of the gas. The learned potential PET-MAD-S 1.6, with D3, proposed the sites and paths, and chose the optimiser's steps. Any structure here was then relaxed on r²SCAN+rVV10's own forces, with a cutoff of 400 eV and VASP's standard PAW datasets for most non-metals. Those settings also gave the vibrations, and leave multiple bonds such as N₂'s about 1% too long. Energies are single points at those structures, with more accurate datasets and a cutoff of 600 eV, in r²SCAN+rVV10, rev-vdW-DF2, PBE0-D3(BJ) and r²SCAN. The last lacks long-range dispersion, and any of them may prefer another site or path than the first's. Spin is assumed to be absent. Energies have no zero-point or thermal term, unless they say so.", "cells": "The film is modelled by 5 periodic cells, with no surface, which were chosen from 12 for a low energy and a wide gap. Each was built from chosen groups, with no dangling bond, by Wooten, Winer and Weaire's bond switching on our own rough springs, at a chosen 1.75 g/cm³, so its chemistry is assumed, and a deposited film has more defects. The learned potential PET-MAD-S 1.6 then relaxed each, with or without a brief anneal, and kept whichever of 50 or more local disturbances lowered it, and r²SCAN+rVV10 relaxed it to zero stress. This case tried 5 of them, with their atoms relaxed again in VASP.", "check_against_measurements": "This case has no verdict of its own. r²SCAN+rVV10's medians, with zero-point energy, were compared with measurements by marks that were set beforehand. For He, Ne, H₂, O₂, Ar and N₂ in plain, melt-quenched amorphous SiO₂ they're 0.07 eV from silica glass's heats of solution on average, and five bind too strongly. That passes the mark of 0.1 eV, but is 64% of their mean size, so it shows little more than that they're small. SiO₂ of ordinary density that was built by bond switching does the same.", "known_errors": "These are in r²SCAN+rVV10, with percentages of the values' mean size. A case's cells scatter by 0.12 eV (33%) on average, as a standard deviation, so a median of five is itself rough. In cells of 22 films, nearly all of light elements, eight k-points, relaxing at the final settings, or single points in a second code (our DFT code) each moved the value by at most 0.006 eV (under 2%) on average, as did eight copies of the cell with one molecule, in the learned potential. A harder search from another seed found a site more than 0.05 eV lower in 1 of 30 cells, by 0.38 eV (57% of that one).", "film_alone": {"atoms_in_a_cell": {"Si": 32, "C": 16, "O": 48, "H": 32}, "density_g_per_cm3": 1.84, "median_gap_at_Γ_eV": {"r²SCAN+rVV10": 5.43, "rev-vdW-DF2": 4.61, "PBE0-D3(BJ)": 7.08, "r²SCAN": 5.59}}, "definitions": "A cell's energy of solution is that of moving one molecule or atom from the vacuum to the lowest site found in that cell, and is negative where it binds. The gas has to stay whole, with no new covalent bond, though it may bind to a metal's ion, and H₂O, NH₃, HF and H₂ to any cation. The potential relaxed it from dozens of starts in each cell, and r²SCAN+rVV10 from the lowest few of those. A real film also has rare sites that cells so small lack, which could hold the first of a gas more tightly. The gas's vibrations are harmonic, with the film held. One whose force constant is negative or under 0.05 eV/Å² is listed as soft, and is raised to that wherever it's used. The film's strain energy is that of its atoms as they stand, with the gas taken away, minus the relaxed film's. Two of the film's atoms count as bonded up to 0.33 Å beyond their covalent radii's sum, but not a metal to a metal, Si or Ge, nor two cations that only share an edge. A bond is listed as broken or made only if their distance also changes by more than 0.5 Å.", "cells_with_a_value": 5, "median_energy_of_solution_eV": {"r²SCAN+rVV10": -0.23, "rev-vdW-DF2": -0.23, "PBE0-D3(BJ)": -0.23, "r²SCAN": -0.08}, "methods_with_dispersion_agree": {"on_the_sign": true, "spread_eV": 0.0, "as_a_percent_of_r²SCAN+rVV10's": 0}, "r²SCAN+rVV10's_median_with_the_gas's_zero-point_energy_eV": -0.23, "by_cell": {"cell 1": {"energy_above_the_free_gas_eV": {"r²SCAN+rVV10": -0.27, "rev-vdW-DF2": -0.25, "PBE0-D3(BJ)": -0.25, "r²SCAN": -0.08}, "r²SCAN+rVV10": {"zero-point_energy_above_the_free_gas's_eV": 0.01, "gas's_wavenumbers_per_cm": [20, 50, 60], "nearest_contacts_Å": "Ar···H 2.84, Ar···H 3.12, Ar···H 3.20, Ar···H 3.24, Ar···H 3.25, Ar···O 3.38", "gas's_Bader_charge": -0.01, "from_its_centre_to_the_untouched_film's_nearest_atom_Å": 2.75, "film's_largest_move_Å": "H 0.12", "film's_strain_energy_eV": 0.0, "film's_bonds_changed": "none", "film's_atoms_within_4_Å_of_that_centre": "H -2.23 0.90 1.51; H 2.56 0.51 -1.72; H 0.01 1.96 2.53; H -0.62 -0.91 -3.05; H -0.28 -0.94 3.10; O -1.25 -3.04 -0.77; H 2.98 -0.87 1.46; O 2.55 1.94 1.31; H -2.80 -1.67 1.23; O 1.60 3.08 -0.88; O 0.14 -3.36 1.44; O -2.66 2.34 -1.18; C -2.97 1.71 1.56; Si 2.89 2.40 -0.21; C 3.44 0.95 -1.22; H 3.82 0.18 -0.54; Si -1.33 -3.57 0.76; H 1.68 -3.39 -1.04; Si -0.51 -3.24 -2.22"}}, "cell 2": {"energy_above_the_free_gas_eV": {"r²SCAN+rVV10": -0.24, "rev-vdW-DF2": -0.22, "PBE0-D3(BJ)": -0.22, "r²SCAN": -0.05}, "r²SCAN+rVV10": {"zero-point_energy_above_the_free_gas's_eV": 0.01, "gas's_wavenumbers_per_cm": [30, 60, 70], "nearest_contacts_Å": "Ar···H 2.85, Ar···H 2.85, Ar···H 3.04, Ar···H 3.15, Ar···O 3.21, Ar···O 3.31", "gas's_Bader_charge": 0.0, "from_its_centre_to_the_untouched_film's_nearest_atom_Å": 2.75, "film's_largest_move_Å": "H 0.13", "film's_strain_energy_eV": 0.0, "film's_bonds_changed": "none", "film's_atoms_within_4_Å_of_that_centre": "H 1.16 1.72 1.95; H 0.62 -2.78 -0.18; H -1.84 -2.29 0.79; H -1.46 -1.54 2.33; O 1.84 1.81 -1.91; O -2.38 2.28 -0.26; O -3.15 0.02 -1.43; H 1.76 -0.63 -2.93; C -1.69 -2.50 1.86; H -3.22 0.00 1.58; O 3.09 -1.81 0.08; O 3.59 0.77 -0.09; C 0.94 -3.57 0.51; C 1.91 2.23 2.58; H -0.60 3.56 -1.51; Si 3.20 2.07 -1.02; Si -3.29 1.64 -1.46"}}, "cell 3": {"energy_above_the_free_gas_eV": {"r²SCAN+rVV10": -0.22, "rev-vdW-DF2": -0.23, "PBE0-D3(BJ)": -0.23, "r²SCAN": -0.08}, "r²SCAN+rVV10": {"zero-point_energy_above_the_free_gas's_eV": 0.0, "gas's_wavenumbers_per_cm": ["soft", "soft", 30], "nearest_contacts_Å": "Ar···H 3.33, Ar···H 3.45, Ar···H 3.46, Ar···H 3.47, Ar···H 3.63, Ar···H 3.67", "gas's_Bader_charge": 0.0, "from_its_centre_to_the_untouched_film's_nearest_atom_Å": 3.32, "film's_largest_move_Å": "O 0.03", "film's_strain_energy_eV": 0.0, "film's_bonds_changed": "none", "film's_atoms_within_4_Å_of_that_centre": "H 1.28 0.23 -3.06; H -0.93 -2.10 -2.57; H -1.86 -1.47 2.53; H 2.58 0.98 -2.11; H -0.78 -0.50 3.51; H -3.49 -0.98 -0.56; H -3.22 1.86 0.16; H -1.65 -3.30 0.51; O 3.62 -0.93 0.20; H -2.38 1.67 2.37; H 1.47 3.49 -0.18; H 2.76 0.48 2.60; H -0.23 -3.81 -0.38; C 2.35 0.47 -3.05; O 3.55 1.74 -0.10"}}, "cell 4": {"energy_above_the_free_gas_eV": {"r²SCAN+rVV10": -0.21, "rev-vdW-DF2": -0.2, "PBE0-D3(BJ)": -0.19, "r²SCAN": -0.05}, "r²SCAN+rVV10": {"zero-point_energy_above_the_free_gas's_eV": 0.01, "gas's_wavenumbers_per_cm": ["soft", 40, 70], "nearest_contacts_Å": "Ar···H 2.88, Ar···H 3.15, Ar···O 3.21, Ar···H 3.22, Ar···H 3.23, Ar···H 3.28", "gas's_Bader_charge": 0.0, "from_its_centre_to_the_untouched_film's_nearest_atom_Å": 2.85, "film's_largest_move_Å": "H 0.06", "film's_strain_energy_eV": 0.0, "film's_bonds_changed": "none", "film's_atoms_within_4_Å_of_that_centre": "H -2.59 -0.04 1.27; H 1.41 -0.04 -2.82; O 2.46 -2.02 -0.48; H 1.97 2.41 0.84; H 2.22 2.16 -0.89; H -2.28 -0.43 -2.32; O -2.60 1.92 -0.80; O 0.44 -3.15 -1.77; O -0.49 3.49 -0.98; C 2.21 2.92 -0.10; H 3.64 0.45 0.52; O -1.11 1.97 -3.02; Si -1.72 2.84 -1.79; H 1.87 1.65 -2.94; C -3.59 0.38 1.42; Si 1.70 -3.42 -0.77"}}, "cell 5": {"energy_above_the_free_gas_eV": {"r²SCAN+rVV10": -0.23, "rev-vdW-DF2": -0.23, "PBE0-D3(BJ)": -0.24, "r²SCAN": -0.08}, "r²SCAN+rVV10": {"zero-point_energy_above_the_free_gas's_eV": 0.0, "gas's_wavenumbers_per_cm": ["soft", 20, 40], "nearest_contacts_Å": "Ar···H 2.83, Ar···H 3.22, Ar···O 3.65, Ar···O 3.70, Ar···H 3.71, Ar···O 3.73", "gas's_Bader_charge": 0.0, "from_its_centre_to_the_untouched_film's_nearest_atom_Å": 2.8, "film's_largest_move_Å": "H 0.04", "film's_strain_energy_eV": 0.0, "film's_bonds_changed": "none", "film's_atoms_within_4_Å_of_that_centre": "H 0.27 -1.78 -2.18; H -0.17 3.11 -0.83; O 2.99 -1.90 -0.88; O -0.96 1.37 -3.30; H -3.67 -0.43 0.31; O -2.63 -1.70 -2.02; O -2.16 -3.10 0.11; O 1.78 -3.15 1.21; C -0.05 -2.54 -2.91; O -0.69 -3.09 2.25; H -3.30 1.51 -1.65"}}}, "run_times": ["r²SCAN+rVV10 relaxation and vibrations of the free gas, in VASP (1 atoms): 98 s on 16 vCPUs (Intel Xeon).", "single points in r²SCAN+rVV10, then rev-vdW-DF2, then r²SCAN, then PBE0-D3(BJ), in VASP, 16 runs (1 to 129 atoms): 177 to 2,311 s each on 16 vCPUs (AMD EPYC, Intel Xeon).", "r²SCAN+rVV10 relaxation of the film alone, in VASP, 10 runs (128 atoms): 177 to 952 s each on 16 vCPUs (AMD EPYC, Intel Xeon).", "the search for sites and paths with the learned potential PET-MAD-S 1.6, 5 runs (129 atoms): 1,750 to 2,454 s each on 16 vCPUs (AMD EPYC).", "r²SCAN+rVV10 relaxation of the gas at a site, in VASP, 20 runs (129 atoms): 155 to 620 s each on 16 vCPUs (AMD EPYC, Intel Xeon).", "r²SCAN+rVV10 search for the saddle at a top, in VASP, 9 runs (129 atoms): 394 to 839 s each on 16 vCPUs (AMD EPYC, Intel Xeon).", "r²SCAN+rVV10 relaxations from both sides of the highest top, in VASP, 5 runs (129 atoms): 1,297 to 3,153 s each on 16 vCPUs (AMD EPYC, Intel Xeon).", "single points in r²SCAN+rVV10, in VASP, 10 runs (128 atoms): 251 to 410 s each on 16 vCPUs (AMD EPYC).", "r²SCAN+rVV10 vibrations of the gas in the held film, in VASP, 10 runs (129 atoms): 376 to 974 s each on 16 vCPUs (AMD EPYC, Intel Xeon)."]}